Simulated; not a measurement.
{"layers_of": "CHC", "formula": "C2H", "series": "Only the coverage changes.", "face": "Al₃Ta(110)", "about": "Part of a network of reactions for the thermal atomic layer deposition of Al3Ta on itself. The slab was cut from the crystal at rev-vdW-DF2's lattice (a = 3.846, c = 8.550 Å), and is 8.1 Å thick, with its lowest 57% of atoms held and Al outermost. In rev-vdW-DF2 it had the lowest surface energy of 23 endings of 9 low-index faces that aren't polar, each in its smallest cell, at chemical potentials midway between those of the film's equilibria with its two neighbouring solids. In rev-vdW-DF2's tests of this slab with Cl, CO and an adatom, a finer k-mesh than the energies' moved an energy of adsorption by up to 0.01 eV (0.7%), a wider cell (where the site was the same) by 0.01 eV (0.6%), and more held layers by 0.04 eV (2.3%), where the percentages are of those energies' mean size.", "method": "Plane-wave PAW DFT in our DFT code. rev-vdW-DF2 made the structures and vibrations, from starts that learned potentials proposed, and r²SCAN+rVV10, optB88-vdW and RPBE are single points on those structures. optB88-vdW is close kin to rev-vdW-DF2, so their agreement shows little. RPBE has no dispersion, so it binds large fragments too weakly, to the slab and to each other. A star marks what is adsorbed. Energies are electronic, with no zero-point energy unless they say so. PET-MAD ran with D3 dispersion. The slab is Al66Ta18, with its lowest 48 atoms held, in a cell of 1.40 nm² by 27.5 Å, with a dipole correction. Its k-mesh is 2×2 shifted for structures and 3×3 for energies, which are extrapolated from a Gaussian smearing of 0.2 eV. Each energy had a search for lower electronic states. rev-vdW-DF2's also tested for a magnet, and the other methods have spin only where it found one. Each layer is the lowest that was found with every copy whole and touching the slab, and with no atom of the slab over about 1.8 Å from its site. It has to repeat with the cell, so an order that doesn't fit is missed. Copies may not come within bonding distance, of about 1.25 single bonds, except by metal, Si or B atoms, or as bare P. Nothing here tests a layer against breaking up, or against a compound of the film.", "known_errors": ["Against 9 binding energies of H, O and small molecules on Ru, Rh and Ir, derived from measurements, the mean absolute error was 0.33 eV (29% of the mean size) in rev-vdW-DF2, 0.49 (43%) in r²SCAN+rVV10, 0.33 (29%) in optB88-vdW and 0.29 (25%) in RPBE. In rev-vdW-DF2, all of them were too strong. RPBE's error is mostly that of NH₃ and two alkanes, which it binds too weakly or not at all. In rev-vdW-DF2, 7 differences between them of over 0.2 eV (0.61 on average) were 25% off, and 100% had the right sign. So rev-vdW-DF2 missed our pass mark (0.2 eV and 25%, with differences under 50% off and 85% right in sign). Trends between faces are barely tested. No measured case had a halogen, a precursor or a large ligand, or was on Mo or a compound.", "Against the 7 densest layers seen in vacuum on Ru and Rh, the mean absolute error was 0.10 of a layer (17% of the mean size) in rev-vdW-DF2, 0.14 (23%) in r²SCAN+rVV10, 0.10 (17%) in optB88-vdW and 0.08 (14%) in RPBE. Ours end where one more molecule binds by under 30 kT, partly at assumed temperatures, and Cl's and Br's were 56% and 31% too dense in rev-vdW-DF2, though slow sticking may limit the measured ones. Against 2 measured falls of binding with coverage on Ru, the mean absolute error was 0.18 eV (41% of the mean size) in rev-vdW-DF2, 0.15 (34%) in r²SCAN+rVV10, 0.18 (40%) in optB88-vdW and 0.07 (16%) in RPBE. So rev-vdW-DF2 met our pass mark (20% in the layers, and 0.2 eV and 50% in the falls). No measured case was of a large ligand, or on Mo or a compound.", "For 42 random fragments and faces, a search twice as long from another seed differed by 0.010 eV a copy on average over 216 counts (4% of their mean change with coverage), and 0.24 at worst, where no atom of the slab had moved by over 0.8 Å. Where one had, it was 0.037 eV a copy on average over 69 counts (11% of their mean change with coverage), and 0.23 at worst.", "In 54 random cases with no spin in the narrower cells, VASP's r²SCAN+rVV10 gave the changes in a copy's mean energy with coverage within 0.011 eV of this program's on average (2.4% of their mean size), and 0.05 eV at worst."], "search": "At each count the learned potential PET-MAD began 64 to 96 relaxations, of ordered and random arrangements and of changes to the lowest. Another learned potential also ranked the lowest, with short anneals. DFT relaxed up to 4 of each count, and a lower one may exist.", "reaction": "2 CH4(g) → CHC* + 3.5 H2(g)", "how_to_read": "A further copy's energy is the mean for those added since the row before. Structures have z from the clean slab's highest atom. Distances between copies leave out H. Only the last listed copy vibrates, with everything else still, and it needn't be a typical one.", "clean_face_in_rev-vdW-DF2": {"sides_Å": [[10.88, 0.0], [-2.72, 12.82]], "repeats_of_its_smallest_cell": 6, "work_function_eV": 4.01, "highest_atoms_Å": "Ta 2.72 0.00 -1.26; Ta 8.16 0.00 -1.26; Ta 5.44 4.28 -1.26; Ta 0.00 4.27 -1.26; Ta 2.72 8.55 -1.26; Ta 8.16 8.55 -1.26; Al 5.44 0.00 -1.05; Al 0.00 0.00 -1.05; Al 8.16 4.28 -1.05; Al 2.72 4.27 -1.05; Al 5.44 8.55 -1.05; Al 0.00 8.55 -1.05; Al 6.80 2.14 0.00; Al 1.36 2.14 0.00; Al -1.36 6.41 0.00; Al 4.08 6.41 0.00; Al 6.80 10.69 0.00; Al 1.36 10.69 0.00; Al 4.08 2.14 0.00; Al 9.52 2.14 0.00; Al 6.80 6.41 0.00; Al 1.36 6.41 0.00; Al 4.08 10.69 0.00; Al -1.36 10.69 0.00"}, "layers": [{"copies": 1, "per_nm²": 0.7, "each_further_copy_eV": {"rev-vdW-DF2": 3.26, "r²SCAN+rVV10": 3.6, "optB88-vdW": 3.22, "RPBE": 3.83, "range": "0.61 eV, 18% of their mean size (0.38 eV without RPBE)", "signs": "agree"}, "in_rev-vdW-DF2": {"copies_by_their_bonds": {"C to 2 Al; C to 2 Al and 1 Ta": 1}, "bonds_to_the_slab_Å": {"C–Al": "2.09 to 2.16", "C–Ta": "2.02"}, "mean_bader_charge_e": -1.97, "work_function_eV": 3.91, "largest_move_of_a_slab_atom_Å": 0.24, "the_last_copy's_wavenumbers_cm-1": "294 319 423 454 477 630 844 1350 3053", "structure_Å": "C 2.72 9.35 0.66; C 2.72 10.38 1.55; H 2.72 10.41 2.64"}}, {"copies": 4, "per_nm²": 2.9, "mean_of_all_copies_eV": {"rev-vdW-DF2": 3.12, "r²SCAN+rVV10": 3.49, "optB88-vdW": 3.06, "RPBE": 3.78}, "in_rev-vdW-DF2": {"copies_by_their_bonds": {"C to 2 Al; C to 2 Al and 1 Ta": 2, "C to 2 Al; C to 3 Al and 1 Ta": 2}, "bonds_to_the_slab_Å": {"C–Al": "1.98 to 2.53", "C–Ta": "1.98 to 2.07"}, "to_the_nearest_other_copy_Å": "3.32 to 3.54", "mean_bader_charge_e": -2.36, "work_function_eV": 3.79, "largest_move_of_a_slab_atom_Å": 1.33, "the_last_copy_is_bonded": "C to 2 Al; C to 3 Al and 1 Ta", "the_last_copy's_wavenumbers_cm-1": "329 364 406 447 539 684 1043 1076 2954", "structure_Å": "C 5.44 5.05 0.64; C 5.45 6.09 1.52; H 5.45 6.12 2.61; C 9.63 5.02 0.16; C 8.70 5.64 1.02; H 8.53 5.19 2.02; C 8.26 9.23 0.70; C 8.17 10.32 1.58; H 8.28 10.32 2.67; C 1.19 8.46 0.25; C 0.52 7.73 1.33; H 0.87 7.89 2.36"}}, {"copies": 6, "per_nm²": 4.3, "mean_of_all_copies_eV": {"rev-vdW-DF2": 3.09, "r²SCAN+rVV10": 3.46, "optB88-vdW": 3.03, "RPBE": 3.77}, "in_rev-vdW-DF2": {"copies_by_their_bonds": {"C to 2 Al; C to 2 Al and 1 Ta": 3, "C to 2 Al; C to 3 Al and 1 Ta": 3}, "bonds_to_the_slab_Å": {"C–Al": "1.96 to 2.50", "C–Ta": "1.98 to 2.08"}, "to_the_nearest_other_copy_Å": "3.12 to 4.28", "work_function_eV": 3.75, "largest_move_of_a_slab_atom_Å": 1.29, "the_last_copy_is_bonded": "C to 2 Al; C to 3 Al and 1 Ta", "the_last_copy's_wavenumbers_cm-1": "332 398 454 475 559 718 1057 1073 2959", "structure_Å": "C 2.68 0.79 0.60; C 2.71 1.79 1.54; H 2.73 1.72 2.63; C 5.47 5.02 0.61; C 5.49 6.03 1.55; H 5.61 5.96 2.63; C 9.66 5.01 0.15; C 8.71 5.60 1.00; H 8.54 5.14 1.99; C 4.23 8.85 0.32; C 5.08 9.58 1.19; H 5.11 9.33 2.26; C 8.29 9.28 0.63; C 8.27 10.33 1.56; H 8.33 10.27 2.65; C 1.15 8.41 0.22; C 0.51 7.70 1.34; H 0.92 7.83 2.35"}}, {"copies": 8, "per_nm²": 5.7, "mean_of_all_copies_eV": {"rev-vdW-DF2": 3.21, "r²SCAN+rVV10": 3.54, "optB88-vdW": 3.14, "RPBE": 3.82}, "in_rev-vdW-DF2": {"copies_by_their_bonds": {"C to 2 Al; C to 2 Al and 1 Ta": 3, "C to 2 Al; C to 3 Al and 1 Ta": 2, "C to 1 Al; C to 2 Al": 2, "C to 1 Al and 1 Ta; C to 2 Al": 1}, "bonds_to_the_slab_Å": {"C–Al": "1.95 to 2.38", "C–Ta": "1.98 to 2.14"}, "to_the_nearest_other_copy_Å": "3.07 to 3.30", "work_function_eV": 3.39, "largest_move_of_a_slab_atom_Å": 1.36, "the_last_copy_is_bonded": "C to 2 Al; C to 2 Al and 1 Ta", "the_last_copy's_wavenumbers_cm-1": "302 384 476 486 511 663 892 1306 3018", "structure_Å": "C 4.16 8.90 0.30; C 5.11 9.54 1.10; H 5.27 9.25 2.15; C -0.20 4.76 0.82; C 0.02 5.94 1.56; H -0.12 6.05 2.65; C 2.68 0.77 0.59; C 2.70 1.79 1.50; H 2.68 1.78 2.59; C 5.38 4.95 0.59; C 5.41 5.96 1.53; H 5.51 5.89 2.62; C 2.23 11.16 1.74; C 3.16 11.46 2.49; H 3.83 11.76 3.28; C 7.52 2.79 1.75; C 8.26 3.42 2.57; H 8.41 3.85 3.55; C 9.37 0.62 0.21; C 10.32 1.27 1.02; H 10.53 0.83 2.01; C 8.20 9.28 0.61; C 8.18 10.32 1.51; H 8.23 10.30 2.61"}}, {"copies": 10, "per_nm²": 7.2, "mean_of_all_copies_eV": {"rev-vdW-DF2": 3.23, "r²SCAN+rVV10": 3.58, "optB88-vdW": 3.15, "RPBE": 3.9}, "in_rev-vdW-DF2": {"copies_by_their_bonds": {"C to 2 Al; C to 3 Al and 1 Ta": 5, "C to 2 Al; C to 2 Al and 1 Ta": 1, "C to 1 Al; C to 2 Al": 1, "C to 1 Al and 1 Ta; C to 2 Al": 1, "C to 3 Al; C to 3 Al and 1 Ta": 1, "C to 2 Al": 1}, "bonds_to_the_slab_Å": {"C–Al": "1.95 to 2.54", "C–Ta": "1.98 to 2.17"}, "to_the_nearest_other_copy_Å": "3.01 to 3.46", "mean_bader_charge_e": -2.23, "work_function_eV": 3.25, "largest_move_of_a_slab_atom_Å": 1.71, "the_last_copy_is_bonded": "C to 2 Al", "the_last_copy's_wavenumbers_cm-1": "112 130 260 282 348 599 629 1911 3322", "structure_Å": "C 9.57 4.87 0.30; C 8.67 5.60 1.11; H 8.47 5.22 2.13; C 9.54 0.34 0.30; C 10.46 1.05 1.15; H 10.56 0.73 2.20; C 5.54 5.12 0.56; C 5.57 6.14 1.52; H 5.69 6.03 2.60; C 2.30 11.31 1.77; C 3.20 11.70 2.52; H 3.86 12.07 3.29; C 3.08 0.88 0.40; C 3.03 1.79 1.42; H 2.94 1.48 2.47; C 1.70 4.27 0.28; C 2.59 4.89 1.31; H 2.13 5.04 2.31; C 8.38 9.06 0.82; C 8.27 10.28 1.53; H 8.45 10.40 2.61; C 4.22 8.99 0.39; C 5.16 9.69 1.18; H 5.15 9.57 2.27; C 1.06 8.66 0.32; C 0.49 7.76 1.40; H 0.85 7.93 2.43; C 5.98 2.51 2.00; C 5.53 2.93 3.07; H 5.21 3.24 4.05"}}, {"copies": 12, "per_nm²": 8.6, "mean_of_all_copies_eV": {"rev-vdW-DF2": 3.42, "r²SCAN+rVV10": 3.77, "optB88-vdW": 3.32, "RPBE": 4.07}, "in_rev-vdW-DF2": {"copies_by_their_bonds": {"C to 2 Al; C to 3 Al and 1 Ta": 5, "C to 2 Al; C to 2 Al and 1 Ta": 2, "C to 1 Al; C to 2 Al": 2, "C to 2 Al and 1 Ta; C to 3 Al": 1, "C to 2 Al": 1, "C to 1 Al": 1}, "bonds_to_the_slab_Å": {"C–Al": "1.94 to 2.53", "C–Ta": "1.97 to 2.21"}, "to_the_nearest_other_copy_Å": "2.78 to 3.14", "mean_bader_charge_e": -2.01, "work_function_eV": 3.38, "largest_move_of_a_slab_atom_Å": 1.76, "the_last_copy_is_bonded": "C to 2 Al; C to 3 Al and 1 Ta", "the_last_copy's_wavenumbers_cm-1": "369 420 469 536 564 699 1107 1116 2912", "structure_Å": "C 0.41 5.10 0.39; C 0.49 6.04 1.39; H 0.26 5.78 2.43; C -1.34 12.16 0.15; C -2.38 11.56 0.91; H -2.58 11.99 1.90; C 6.76 3.70 0.28; C 7.71 3.03 1.08; H 7.91 3.40 2.10; C 5.19 6.95 1.70; C 5.44 7.48 2.78; H 5.67 7.93 3.73; C -0.21 10.31 2.35; C -0.81 9.34 2.89; H -1.08 8.66 3.69; C 2.24 9.35 0.47; C 2.40 10.39 1.39; H 2.50 10.22 2.47; C 8.36 7.84 0.85; C 8.25 6.63 1.54; H 8.40 6.49 2.62; C 5.37 12.19 0.69; C 5.45 11.10 1.53; H 5.36 11.05 2.62; C 3.69 4.40 0.26; C 2.99 3.57 1.31; H 3.33 3.66 2.35; C 2.24 7.76 3.21; C 2.37 7.88 4.42; H 2.50 7.99 5.48; C -0.32 1.95 1.72; C 0.55 2.01 2.61; H 1.24 1.98 3.43; C 4.30 0.25 0.29; C 5.05 0.88 1.36; H 4.66 0.84 2.39"}}, {"copies": 15, "per_nm²": 10.8, "mean_of_all_copies_eV": {"rev-vdW-DF2": 3.61, "r²SCAN+rVV10": 3.97, "optB88-vdW": 3.51, "RPBE": 4.29}, "in_rev-vdW-DF2": {"copies_by_their_bonds": {"C to 2 Al; C to 2 Al and 1 Ta": 3, "C to 1 Al; C to 3 Al and 1 Ta": 3, "C to 2 Al": 3, "C to 2 Al; C to 3 Al and 1 Ta": 2, "C to 1 Al; C to 2 Al": 2, "C to 1 Al": 1, "C to 1 Al and 1 Ta; C to 2 Al": 1}, "bonds_to_the_slab_Å": {"C–Al": "1.95 to 2.53", "C–Ta": "1.98 to 2.08"}, "to_the_nearest_other_copy_Å": "2.65 to 3.17", "mean_bader_charge_e": -1.75, "work_function_eV": 3.13, "largest_move_of_a_slab_atom_Å": 1.75, "the_last_copy_is_bonded": "C to 2 Al", "the_last_copy's_wavenumbers_cm-1": "146 178 289 335 397 572 662 1895 3347", "structure_Å": "C 1.16 8.09 0.28; C 0.26 7.41 1.12; H 0.29 7.59 2.21; C 2.72 0.00 0.79; C 2.43 0.30 2.03; H 2.55 -0.10 3.03; C 3.79 12.35 0.29; C 2.90 11.67 1.16; H 2.98 11.78 2.25; C 8.24 8.30 0.79; C 8.01 8.58 2.06; H 8.00 8.01 2.98; C 2.46 5.87 2.20; C 2.73 5.87 3.40; H 3.01 5.86 4.44; C 5.14 10.11 2.14; C 5.28 10.17 3.35; H 5.44 10.25 4.41; C 6.81 12.22 0.21; C 7.78 11.52 1.03; H 7.89 11.79 2.09; C 4.16 8.02 0.20; C 5.07 7.31 1.03; H 5.12 7.61 2.09; C 8.06 5.78 1.65; C 9.00 5.58 2.42; H 9.80 5.33 3.10; C 5.17 1.66 1.68; C 6.03 1.52 2.55; H 6.79 1.32 3.30; C -1.70 0.67 3.29; C -1.83 0.59 4.50; H -1.93 0.51 5.57; C 1.43 3.82 0.23; C 2.34 3.12 1.05; H 2.44 3.39 2.11; C 5.74 4.18 0.78; C 5.58 4.55 2.04; H 5.81 4.10 3.00; C 9.41 3.51 0.10; C 8.60 2.82 1.03; H 8.52 3.28 2.02; C -0.07 10.22 1.63; C -0.68 9.95 2.67; H -1.13 9.79 3.63"}}, {"copies": 16, "per_nm²": 11.5, "mean_of_all_copies_eV": {"rev-vdW-DF2": 3.66, "r²SCAN+rVV10": 4.04, "optB88-vdW": 3.53, "RPBE": 4.32}, "in_rev-vdW-DF2": {"copies_by_their_bonds": {"C to 2 Al": 5, "C to 2 Al and 1 Ta; C to 3 Al and 1 Ta": 3, "C to 1 Al": 2, "C to 2 Al and 1 Ta (×2)": 2, "C to 1 Al and 1 Ta; C to 2 Al and 1 Ta": 1, "C to 2 Al; C to 3 Al and 1 Ta": 1, "C to 1 Al and 1 Ta; C to 3 Al and 1 Ta": 1, "C to 1 Al; C to 2 Al": 1}, "bonds_to_the_slab_Å": {"C–Al": "1.94 to 2.53", "C–Ta": "2.07 to 2.62"}, "to_the_nearest_other_copy_Å": "2.78 to 3.08", "work_function_eV": 2.92, "largest_move_of_a_slab_atom_Å": 1.79, "the_last_copy_is_bonded": "C to 2 Al and 1 Ta (×2)", "the_last_copy's_wavenumbers_cm-1": "295 395 440 535 618 802 1014 1148 2828", "structure_Å": "C 4.82 5.30 0.48; C 5.92 4.50 0.70; H 6.57 4.49 1.58; C 9.51 9.54 0.13; C 9.03 8.33 0.87; H 8.44 8.58 1.76; C -0.59 1.59 2.27; C 0.13 1.46 3.26; H 0.81 1.30 4.07; C 1.62 4.96 0.39; C 1.58 3.54 0.75; H 1.27 3.35 1.79; C 1.20 8.03 0.30; C 1.70 9.37 0.79; H 2.18 9.32 1.79; C 4.31 8.47 0.44; C 4.73 9.70 1.13; H 4.98 9.63 2.21; C 4.11 2.16 1.82; C 3.89 2.15 3.03; H 3.71 2.12 4.09; C 3.67 12.87 0.38; C 5.10 12.90 0.76; H 5.40 12.65 1.78; C 1.10 0.00 0.33; C 2.44 -0.42 0.81; H 2.95 0.16 1.58; C 3.27 6.92 2.87; C 4.02 7.16 3.82; H 4.68 7.37 4.64; C 7.15 10.92 2.00; C 7.18 11.07 3.22; H 7.27 11.22 4.28; C -0.83 10.63 3.19; C -0.19 10.33 4.19; H 0.38 10.06 5.06; C 0.24 6.50 2.77; C 0.33 6.23 3.96; H 0.45 6.01 5.01; C 6.65 6.91 2.40; C 7.60 6.85 3.17; H 8.50 6.84 3.76; C 7.17 2.39 2.19; C 7.69 2.64 3.28; H 8.20 2.83 4.21; C 9.26 3.80 0.20; C 9.20 5.13 0.84; H 9.32 5.03 1.94"}}, {"copies": 18, "per_nm²": 12.9, "mean_of_all_copies_eV": {"rev-vdW-DF2": 4.13, "r²SCAN+rVV10": 4.53, "optB88-vdW": 4.03, "RPBE": 4.82}, "in_rev-vdW-DF2": {"copies_by_their_bonds": {"C to 2 Al": 12, "C to 2 Al and 1 Ta; C to 3 Al and 1 Ta": 6}, "bonds_to_the_slab_Å": {"C–Al": "1.92 to 2.42", "C–Ta": "2.06 to 2.32"}, "to_the_nearest_other_copy_Å": "2.83 to 2.88", "mean_bader_charge_e": -1.52, "work_function_eV": 2.28, "largest_move_of_a_slab_atom_Å": 0.99, "the_last_copy_is_bonded": "C to 2 Al", "the_last_copy's_wavenumbers_cm-1": "143 188 297 325 408 589 672 1967 3362", "structure_Å": "C 0.86 1.70 1.96; C 0.57 1.44 3.12; H 0.22 1.24 4.11; C 6.30 1.70 1.96; C 6.00 1.44 3.12; H 5.66 1.24 4.11; C 9.88 -0.02 0.30; C 8.51 -0.02 0.75; H 8.21 0.00 1.80; C 1.74 4.24 0.30; C 0.37 4.25 0.74; H 0.06 4.26 1.79; C 7.18 4.24 0.30; C 5.80 4.25 0.74; H 5.50 4.26 1.79; C 6.39 6.79 1.95; C 6.31 7.07 3.14; H 6.22 7.30 4.18; C -1.85 11.09 1.96; C -2.13 11.36 3.12; H -2.45 11.57 4.13; C 0.95 6.79 1.95; C 0.87 7.07 3.14; H 0.78 7.30 4.18; C 3.58 11.09 1.96; C 3.31 11.36 3.13; H 3.00 11.57 4.13; C 3.59 2.55 1.95; C 3.26 2.84 3.10; H 2.87 3.08 4.06; C 6.32 10.25 1.95; C 6.00 9.97 3.10; H 5.62 9.73 4.07; C 9.90 8.55 0.30; C 8.53 8.55 0.74; H 8.22 8.55 1.79; C 3.67 6.01 1.95; C 3.60 5.73 3.14; H 3.51 5.50 4.18; C 4.44 -0.02 0.30; C 3.07 -0.01 0.75; H 2.77 0.00 1.80; C 0.88 10.25 1.95; C 0.56 9.97 3.10; H 0.18 9.73 4.07; C 4.46 8.55 0.30; C 3.09 8.55 0.74; H 2.78 8.55 1.79; C 9.11 6.01 1.95; C 9.04 5.73 3.14; H 8.95 5.50 4.18; C 9.03 2.55 1.95; C 8.70 2.84 3.09; H 8.31 3.08 4.06"}}], "denser_layers": "With 19 copies PET-MAD's relaxations left no such layer: two copies came within bonding distance (32 starts). DFT didn't try that count. Beyond 16 in the cell further copies bind over 3.5 eV more weakly than a lone one in rev-vdW-DF2, so those rows are forced packings. A real layer may saturate well before that, or take up more by rebuilding the face further.", "unevenness": "In rev-vdW-DF2 these counts lie above patches of a thinner and a denser layer: 8 (0.24 eV a cell). Either the copies gather into islands, or the denser layer rebuilds the face, or the cell or the search missed a lower arrangement.", "lower_structures": ["In rev-vdW-DF2, with 12 in the cell, a start in which one of the slab's atoms left its site ended 1.59 eV a cell lower, so that layer is at best metastable.", "In rev-vdW-DF2, with 16 in the cell, a start in which one of the slab's atoms left its site ended 0.71 eV a cell lower, so that layer is at best metastable."], "doubts": ["Some of these results are doubtful; see the notes after them."], "notes_on_the_results": {"doubts": ["The layer of 14 has no energy. In DFT one of the slab's atoms left its site.", "With 4, 6, 8, 10, 12, 15, 16, 18 in the cell, atoms of the slab move by up to 1.8 Å, which the listed structures don't show. So those energies include a lifting of atoms or a rebuilding of the face, which wasn't searched for itself. They can lie several eV a cell above the lowest, so no further copy's energy is listed between such a row and the next."]}, "run_times": ["a search for a fragment's layers with the learned potential PET-MAD (156 atoms): 8,104 s on 16 vCPUs (AMD EPYC).", "anneals by molecular dynamics, and relaxations with a learned potential, and not DFT, 10 runs (87 to 138 atoms): 93 to 156 s each on one shared H100.", "relaxations with a learned potential, and not DFT, 10 runs (87 to 138 atoms): 1 to 5 s each on one shared H100.", "rev-vdW-DF2 relaxation of a slab in our DFT code, 41 runs (84 to 138 atoms): 35 to 714 s each on 16 vCPUs (AMD EPYC, Intel Xeon).", "rev-vdW-DF2 single point on a slab in our DFT code, with a search for lower electronic states, 11 runs (84 to 138 atoms): 17 to 426 s each on 16 vCPUs (AMD EPYC, Intel Xeon).", "r²SCAN+rVV10 single point on a slab in our DFT code, with a search for lower electronic states, 10 runs (84 to 138 atoms): 101 to 223 s each on 16 vCPUs (AMD EPYC).", "optB88-vdW single point on a slab in our DFT code, with a search for lower electronic states, 10 runs (84 to 138 atoms): 38 to 120 s each on 16 vCPUs (AMD EPYC).", "RPBE single point on a slab in our DFT code, with a search for lower electronic states, 10 runs (84 to 138 atoms): 32 to 89 s each on 16 vCPUs (AMD EPYC).", "rev-vdW-DF2 force constants of an adsorbate by finite differences in our DFT code, 9 runs (87 to 138 atoms): 275 to 521 s each on 16 vCPUs (AMD EPYC)."]}